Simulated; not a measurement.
{"fragment": "Al(CH3)3", "formula": "AlC3H9", "covered_by": "Al*, 12 in the cell, or 12.8 a nm²", "face": "NiAl(110)", "about": "Part of a network of reactions for the thermal atomic layer deposition of NiAl on itself. The slab was cut from the crystal at rev-vdW-DF2's lattice (a = 2.881 Å), and is 6.2 Å thick, with its lowest 50% of atoms held and Al and Ni outermost. In rev-vdW-DF2 it had the lowest surface energy of 8 endings of 5 low-index faces that aren't polar, each in its smallest cell, at chemical potentials midway between those of the film's equilibria with its two neighbouring solids. In rev-vdW-DF2's tests of this slab with Cl, CO and an adatom, a finer k-mesh than the energies' moved an energy of adsorption by up to 0.02 eV (1.2%), a wider cell (where the site was the same) by 0.01 eV (1.1%), and more held layers by 0.04 eV (2.9%), where the percentages are of those energies' mean size.", "method": "Plane-wave PAW DFT in our DFT code. rev-vdW-DF2 made the structures and vibrations, from starts that learned potentials proposed, and r²SCAN+rVV10, optB88-vdW and RPBE are single points on those structures. optB88-vdW is close kin to rev-vdW-DF2, so their agreement shows little. RPBE has no dispersion, so it binds large fragments too weakly, to the slab and to each other. A star marks what is adsorbed. Energies are electronic, with no zero-point energy unless they say so. PET-MAD ran with D3 dispersion. The slab is Al32Ni32, with its lowest 32 atoms held, in a cell of 0.94 nm² by 25 Å, with a dipole correction. Its k-mesh is 2×2 shifted for structures and 3×3 for energies, which are extrapolated from a Gaussian smearing of 0.2 eV. Each energy had a search for lower electronic states. rev-vdW-DF2's also tested for a magnet, and the other methods have spin only where it found one. In a bond or a structure the slab's atoms are marked (s) and the layer's (l), and z is from the slab's highest atom under the layer alone. Atoms count as bonded within 1.22 times the sum of their covalent radii plus 0.1 Å, and hollows of different stacking aren't told apart. The layer serves as the surface. Its atoms stay near their places in the lowest arrangement found in which all touch the slab, and none of the slab's moves by over about 1.8 Å. Each energy is taken against that layer alone. Whatever the equation names is added to the whole layer. Whether such a layer would form, or last at a process's temperature, isn't tested here.", "the_layer_alone_in_rev-vdW-DF2": {"copies_by_their_bonds": {"Al to 2 Al and 2 Ni": 8, "Al to 2 Al": 4}, "contacts_of_bonding_length_between_copies": {"Al–Al": 24}}, "known_errors": ["Against 9 binding energies of H, O and small molecules on Ru, Rh and Ir, derived from measurements, the mean absolute error was 0.33 eV (29% of the mean size) in rev-vdW-DF2, 0.49 (43%) in r²SCAN+rVV10, 0.33 (29%) in optB88-vdW and 0.29 (25%) in RPBE. In rev-vdW-DF2, all of them were too strong. RPBE's error is mostly that of NH₃ and two alkanes, which it binds too weakly or not at all. In rev-vdW-DF2, 7 differences between them of over 0.2 eV (0.61 on average) were 25% off, and 100% had the right sign. So rev-vdW-DF2 missed our pass mark (0.2 eV and 25%, with differences under 50% off and 85% right in sign). Trends between faces are barely tested. No measured case had a halogen, a precursor or a large ligand, or was on Mo or a compound.", "In all 26 whole reactions that were checked against tabulated enthalpies (of metal halides, carbonyls and RuO₄), all four methods put the way from the gaseous precursor to the film too far uphill, by a mean 1.6 to 1.9 eV a molecule (47% to 57% of the mean size). Their spread doesn't show this error, and how it's shared among the steps is unknown.", "That check is of clean faces. Among spectators only two values were checked, water's binding among O on Ru and CO's barrier to burning among O on Rh (with 0.44 of a layer, against the measured 0.5), and the mean absolute error was 0.18 eV (20% of the mean size) in rev-vdW-DF2, 0.33 (37%) in r²SCAN+rVV10, 0.18 (21%) in optB88-vdW and 0.27 (30%) in RPBE. These are too few for a pass.", "A lower arrangement may exist. A fragment that is no step's reactant has seldom had such a start.", "Of 161 random states and tops on covered faces, a search twice as long from another seed found one lower by over 0.1 eV for 29 (18%), by 1.12 eV at most, and only a higher one for 25. It found one for 1 of the 2 that had none.", "In 14 random cases with no spin in the narrower cells, VASP's r²SCAN+rVV10 gave the saddles' heights over their two ends within 0.008 eV of this program's on average (1.0% of their mean size), and 0.04 eV at worst."], "search": "The learned potential PET-MAD relaxed 112 starts, and then 64 changes to the lowest. The starts brought the free molecule down onto the layer, and as that could bond its centre to the surface, 48 more were docked. Another learned potential relaxed the lowest again, with more starts. DFT relaxed 2 of the proposed structures.", "run_times": ["a search for a fragment's layers with the learned potential PET-MAD (84 atoms): 852 s on 16 vCPUs (AMD EPYC).", "anneals by molecular dynamics, and relaxations with a learned potential, and not DFT (76 atoms): 113 s on one shared H100.", "relaxations with a learned potential, and not DFT, 2 runs (76 to 89 atoms): 1 to 17 s each on one shared H100.", "rev-vdW-DF2 relaxation of a slab in our DFT code, 6 runs (76 to 89 atoms): 21 to 539 s each on 16 vCPUs (AMD EPYC, Intel Xeon).", "rev-vdW-DF2 single point on a slab in our DFT code, with a search for lower electronic states, 3 runs (76 atoms): 26 to 169 s each on 16 vCPUs (AMD EPYC).", "a search for a fragment's poses with the learned potential PET-MAD (89 atoms): 897 s on 16 vCPUs (Intel Xeon).", "r²SCAN+rVV10 single point on a slab in our DFT code, with a search for lower electronic states (76 atoms): 98 s on 16 vCPUs (AMD EPYC).", "optB88-vdW single point on a slab in our DFT code, with a search for lower electronic states (76 atoms): 43 s on 16 vCPUs (Intel Xeon).", "RPBE single point on a slab in our DFT code, with a search for lower electronic states (76 atoms): 23 s on 16 vCPUs (AMD EPYC)."]}